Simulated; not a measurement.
{"formula": "Al", "space_group": "Fm-3m", "property": "relaxed structure and ground state", "method": {"name": "r²SCAN0", "program": "dft", "in_general": "The crystal is relaxed with density functional theory in a plane-wave PAW code, using r²SCAN0, a hybrid of r²SCAN with a quarter of exact exchange, with spin. DFT starts from a learned potential's guess (PET-MAD or PET-OMat) where that lies near the starting structure, and from the starting structure too where the guess goes far. A few collinear magnetic orders are tried wherever a moment survives, and the relaxation keeps the starting symmetry unless such an order lowers it. All this is at 0 K, for perfectly ordered crystals, without zero-point energy, spin–orbit coupling, a Hubbard U or long-range dispersion forces. Here r²SCAN relaxes each crystal first and searches its magnetic orders. r²SCAN0 then relaxes it again on a coarser k-mesh, and its energy is corrected to the usual mesh by the change that r²SCAN shows between the two. In HSE06, where we tested it, that leaves an error of about 2 meV per atom in an insulator, and up to 20 in a metal. Where both functionals give a crystal no moments and a gap of over 0.15 eV, and r²SCAN shows that the coarser mesh displaces its structure, that is corrected in the same way."}, "notes": ["r²SCAN0 began from r²SCAN's result, and ran on a coarser k-mesh. Its energy is corrected to the usual mesh by the change that r²SCAN shows between the two, which in a metal leaves it uncertain by 5 to 20 meV per atom."], "values": {"volume_Å3_per_atom": 15.81, "density_g_per_cm3": 2.83, "formation_energy_eV_per_atom": 0.0, "band_gap_eV": 0.0, "magnetic_order": "none"}, "structure": {"cell": {"a": 3.984}, "sites": [["Al", "4a", 0, 0, 0]], "relaxed_in": "r²SCAN0", "starting_structure": "a measured one from the Crystallography Open Database", "before_relaxation": {"space_group": "Fm-3m", "cell": {"a": 4.05}, "sites": [["Al", "4a", 0, 0, 0]]}}, "measured": ["Measured at 298 K: a = 4.050 Å (Straumanis, Journal of Applied Physics, 1949; COD 9012002). The relaxed volume is 4.8% smaller."], "notes_on_the_results": {"notes": ["Relaxed Al: space group Fm-3m, 1 atom in the primitive cell, 15.81 Å³ per atom, 2.83 g/cm³", "Neighbours: Al has 12 Al at 2.82 Å [cuboctahedron].", "Formation energy: 0.000 eV per atom, from fcc Al (space group Fm-3m).", "Magnetism: no moments.", "r²SCAN had relaxed the crystal to 15.91 Å³ per atom.", "Band gap (r²SCAN0): none, so it is a metal."]}, "run_times": {"this_calculation": ["r²SCAN single point, 3 runs (1 atom): from 1 s (8×8×8 k-mesh, spin-polarised) to 1 s (14×14×14 k-mesh) on 4 vCPUs, summing to 3 s.", "r²SCAN relaxation, 2 runs (1 atom): 3 s (18×18×18 k-mesh, 3 steps) and 4 s (23×23×23 k-mesh, 4 steps) on 4 vCPUs (Intel Xeon).", "r²SCAN0 relaxation (1 atom, 14×14×14 k-mesh, 4 steps): 24 s on 16 vCPUs (AMD EPYC).", "Together these used 7.1 vCPU-minutes."]}}